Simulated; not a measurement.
{"formula": "Ti5Co4Ni", "space_group": "P4/mmm", "property": "Bader charges", "method": {"name": "r²SCAN, with Bader's analysis of the density", "program": "our DFT code", "known_error": "In our tests on over 100 crystals, our DFT code's and VASP's mean charges of an element differed by 0.01 e in the median, and by about 0.3 e at most, in perchlorates, where our DFT code's match a calculation with all the electrons."}, "notes": ["A Bader charge is not an oxidation state: in a salt it's usually smaller, and in an alloy it also counts how the atoms share the space.", "Our own script averages the atoms' charges, and gives any maximum of the density on a bond between two like atoms of a non-metal or metalloid to those atoms.", "Electrons between the atoms, as in an electride, count as an atom's unless the density has a maximum there.", "The remaining notes are on the crystal's structure and ground state.", "r²SCAN puts the magnetic metals Cr, Fe and Co too low in energy beside many of their compounds, so one that has been made can seem unstable, most of all where that element is among its competing phases.", "r²SCAN can give a metal moments that are too large, or that the real one lacks, and can choose the wrong order."], "values": {"mean_charges_e": {"Ti": 1.32, "Co": -1.31, "Ni": -1.36}, "mean_basin_volumes_Å3": {"Ti": 9.9, "Co": 16.8, "Ni": 16.8}}, "structure": {"cell": {"a": 2.987, "c": 14.971}, "sites": [["Ti", "1a", 0, 0, 0], ["Ti", "2g", 0, 0, 0.1995], ["Ti", "2g", 0, 0, 0.399], ["Co", "2h", 0.5, 0.5, 0.0992], ["Co", "2h", 0.5, 0.5, 0.3], ["Ni", "1d", 0.5, 0.5, 0.5]], "relaxed_in": "r²SCAN", "starting_structure": "a calculated one from the Alexandria database"}, "ground_state": {"method": "r²SCAN", "program": "our DFT code", "energy_above_hull_meV_per_atom": 18, "magnetic_order": "antiferromagnetic"}, "run_times": {"this_property": ["Our DFT code, r²SCAN single point with Bader charges (20 atoms, 338 k-points, spin-polarised): 90 s on 16 vCPUs (Intel Xeon)."]}}